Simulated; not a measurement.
{"formula": "K2NaIn3Cl6", "space_group": "C2/m", "property": "relaxed structure and formation energy", "method": {"name": "r²SCAN+rVV10", "program": "dft"}, "notes": ["A learned potential took the relaxation's first steps, and DFT finished it. No distortion of lower symmetry was looked for, except any that an order of spins or orbitals brings, so the crystal may be unstable against one.", "The hull is built from a list of measured and predicted phases of these elements, in the same method. Most of those were relaxed by a learned potential and then loosely by DFT, which in a few left the potential's cell as it was.", "A label such as In1 counts that element's sites, in the structure's order.", "The formation energy is relative to bcc K, bcc Na, fcc In and Cl₂ molecules.", "Our list of phases has no other structure of this formula, so none was compared.", "The gap of a halide in r²SCAN+rVV10 is typically 25 to 35% too narrow, by our tests."], "caution": "Some of these results are doubtful; see the notes after them.", "values": {"formation_energy_eV_per_atom": -1.571, "energy_above_hull_meV_per_atom": 79, "cohesive_energy_eV_per_atom": 3.14, "band_gap_eV": 2.9, "gap_is_direct": false, "least_direct_gap_eV": 2.96, "density_g_per_cm3": 3.16, "volume_Å3_per_atom": 28.85, "magnetic_order": "none", "dimensions_of_bonding": 3, "is_polar": false, "nearest_neighbours_Å": {"Na–Cl": 2.63, "In–Cl": 2.98, "K–Cl": 3.01}, "neighbours": {"K": "6 Cl at 3.01 to 3.20 Å [KCl₆ octahedron, angles 81 to 97°]", "Na": "6 Cl (2 at 2.63 and 4 at 2.96 Å, the nearest two 180° apart) [NaCl₆ octahedron, uneven bonds, angles 85 to 95°]", "In1": "6 Cl (2 at 3.16 and 4 at 3.21 Å) [InCl₆ octahedron, angles 85 to 95°]", "In2": "6 Cl at 2.98 to 3.53 Å and 2 In at 3.63 Å", "Cl1": "1 Na at 2.63 Å, 2 K at 3.01 Å and 3 In (2 at 3.09 and 1 at 3.53 Å)", "Cl2": "3 K (2 at 3.08 and 1 at 3.20 Å) and 3 In (1 at 3.16 and 2 at 3.20 Å)", "Cl3": "2 Na at 2.96 Å, 3 In (1 at 2.98 and 2 at 3.21 Å) and 1 K at 3.19 Å"}, "lowest_mixture_of_other_formulas": [{"formula": "KInCl3", "space_group": "P-3", "share_of_atoms": 0.417, "formation_energy_eV_per_atom": -1.758, "structure_is_by_analogy": true}, {"formula": "K3InCl6", "space_group": "P2_1/c", "share_of_atoms": 0.278, "formation_energy_eV_per_atom": -2.017, "structure_is_from": "the Materials Project"}, {"formula": "NaCl", "space_group": "Fm-3m", "share_of_atoms": 0.167, "formation_energy_eV_per_atom": -2.147, "structure_is_from": "the Materials Project"}, {"formula": "In", "share_of_atoms": 0.139}], "energy_above_that_mixture_meV_per_atom": 79}, "structure": {"cell": {"a": 19.254, "b": 4.361, "c": 8.649, "beta": 107.57}, "sites": [["K", "4i", 0.3401, 0, 0.6349], ["Na", "2a", 0, 0, 0], ["In", "2c", 0, 0, 0.5], ["In", "4i", 0.3246, 0, 0.1049], ["Cl", "4i", 0.143, 0, 0.1164], ["Cl", "4i", 0.1723, 0, 0.623], ["Cl", "4i", 0.4867, 0, 0.2203]], "relaxed_in": "r²SCAN+rVV10", "before_relaxation": {"source": "a calculated one from the Alexandria database", "space_group": "C2/m", "cell": {"a": 19.589, "b": 4.44, "c": 8.992, "beta": 103.85}, "sites": [["K", "4i", 0.3359, 0, 0.6677], ["Na", "2a", 0, 0, 0], ["In", "2c", 0, 0, 0.5], ["In", "4i", 0.3371, 0, 0.1535], ["Cl", "4i", 0.1456, 0, 0.0796], ["Cl", "4i", 0.1672, 0, 0.5823], ["Cl", "4i", 0.4948, 0, 0.2257]]}}, "notes_on_the_results": {"notes": ["The crystal's relaxation moved far from the starting structure.", "Through its 6 Cl, Na shares edges with 2 Na and 6 In, and corners with 6 In. Through its 6 Cl, In1 shares edges with 2 Na and 6 In, and corners with 4 Na. Through its 6 Cl, In2 shares edges with 2 Na and 6 In, and a corner with 1 Na. That count leaves out K.", "No moments survive from a start with parallel spins.", "The band gap is indirect, from the zone-boundary point k = (0, 0, 0.5) to the zone-boundary point k = (1, 0, −0.5). The least direct gap lies at the zone-boundary point k = (1, 0, −0.5). Here k is in the reciprocal axes of the conventional cell."], "on_the_method": {"known_error": "On compounds with a large volume per atom in our tests, it missed measured formation enthalpies by 0.06 eV per atom and volumes by 1.7% on average. Its competing phases and elements may have used any of our builds. Put on one zero, their energies agreed within 0.13 meV per atom in nine of ten, but about one magnetic run in fifty ended in another state."}}, "run_times": {"relaxation_and_ground_state": ["The learned potential PET-MAD, first guess at the structure, which DFT may not use (12 atoms): 8 s on 4 vCPUs (AMD EPYC).", "r²SCAN+rVV10 single point (12 atoms, 24 k-points, spin-polarised): 18 s on 4 vCPUs (Intel Xeon).", "r²SCAN+rVV10 relaxation, 2 runs (12 atoms): 10 s (24 k-points, 10 steps) and 12 s (135 k-points, 2 steps) on 16 vCPUs (Intel Xeon).", "r²SCAN+rVV10 single point with band energies (12 atoms, 36 k-points, bands at 66 k-points): 9 s on 16 vCPUs (Intel Xeon).", "r²SCAN+rVV10 single point with band energies (12 atoms, 36 k-points, bands at 10 k-points): 10 s on 4 vCPUs (Intel Xeon).", "Together these used 11 vCPU-minutes."]}}